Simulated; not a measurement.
{"material": "amorphous La₃₉Si₃₆Al₂₅ oxide", "family": "silicate glasses and oxynitrides", "design": {"base": "Si", "second": "Al", "second_percent": 25, "third": "La", "third_percent": 39, "fourth": null, "fourth_percent": 0, "nitrogen": 0}, "nominal_atomic_percent": {"Al": 9.33, "La": 14.55, "O": 62.69, "Si": 13.43}, "method": "One cell of this glass, which learned potentials quenched from the melt and DFT then relaxed. One cell's values scatter about the glass's. Springs kept the hot anions from pairing. So fast a quench leaves more disorder than a real glass has, and the composition may really crystallise or unmix. VASP then calculated the cells in r²SCAN+rVV10 at one k-point, without spin. A learned potential proposes how the ions follow a strain or a field, and directions in which it slides are pinned. That can leave one cell's modulus a fifth too high. The moduli are Voigt's averages, an upper bound. Neighbours are counted within 1.32 times the cation's usual distance to its three nearest anions, and their means are over the cations. The mean bond length averages each kind of bond's median. The formation energy is from the elements' crystals and molecules, with no correction. The electrons' responses are plain r²SCAN's. The spectrum is of independent electrons on a finer mesh, with the empty bands raised by HSE06's shift. Tauc's line is fitted where α is 30,000 to 200,000 per cm, and no gap is given where it ends well below the cells' lowest transitions. The index is at 633 nm, from ε∞ in a finite field, with that spectrum's dispersion.", "check_against_measurements": {"summary": "Against measurements on dense films and bulk glasses of oxides and oxynitrides, this method's mean error, and its root-mean-square error in a change, were: density 1% low and 5% (45 cases); Young's modulus 18% low and 21% (29 cases); index 1% high and 3% (34 cases); dielectric constant κ 3% low and 37% (76 cases); Tauc gap 13% low and 23% (31 cases, and 1 with no value). Over amorphous materials of all sorts, they were 1% high and 2% for 50 bond lengths, and 1% high and 13% for 53 coordination numbers. No formation energy or thermal conductivity was compared.", "properties": {"density": {"bar": "met", "least_change_taken_as_resolved": "12%"}, "Young's modulus": {"bar": "missed, with an error in a change of 21% (23% among films), against a bar of 11% and 64% for predicting no change", "least_change_taken_as_resolved": "26%"}, "refractive index": {"bar": "missed, with an error in a change of 4.1% among films, against a bar of 3.5% and 19% for predicting no change", "least_change_taken_as_resolved": "7%"}, "dielectric constant κ": {"bar": "missed, with an error in a change of 37% (45% among films), against a bar of 15% and 90% for predicting no change", "least_change_taken_as_resolved": "57%"}, "Tauc gap": {"bar": "missed, with an error in a change of 23%, against a bar of 9% and 39% for predicting no change", "least_change_taken_as_resolved": "26%"}, "mean bond length": {"bar": "missed, with an error in a change of 2.7% among films, against a bar of 2% and 22% for predicting no change", "least_change_taken_as_resolved": "4%"}, "mean coordination number": {"bar": "missed, with an error in a change of 13% (15% among films), against a bar of 10% and 69% for predicting no change", "least_change_taken_as_resolved": "17%"}}}, "atoms_in_the_cell": {"Al": 9, "La": 15, "O": 64, "Si": 14}, "density_g_per_cm3": 4.331, "youngs_modulus_gpa": 79.717, "mean_coordination": 5.289, "mean_bond_length_angstrom": 2.144, "formation_energy_ev_per_atom": -3.395, "static_dielectric_constant": 12.925, "refractive_index": 1.775, "tauc_gap_ev": 6.285, "bulk_modulus_gpa": 58.827, "shear_modulus_gpa": 31.282, "electronic_dielectric_constant": 3.092, "hse06_gap_between_levels_at_gamma_ev": 5.639, "failures": [], "structure_from_the_learned_potential": {"cubic_cell_side_angstrom": 11.273, "positions_angstrom": {"Al": [[5.372, 8.798, 5.361], [9.579, 1.202, 1.676], [7.062, 7.595, 7.61], [2.167, 10.924, 7.669], [3.745, 1.186, 3.214], [4.486, 9.357, 8.214], [5.555, 3.983, 3.713], [9.075, 10.765, 10.762], [2.362, 10.253, 4.86]], "La": [[1.741, 7.486, 6.139], [7.628, 4.66, 10.035], [3.395, 4.105, 1.403], [10.62, 9.311, 2.67], [0.867, 2.555, 3.646], [3.182, 7.826, 2.748], [4.18, 6.046, 9.044], [8.91, 3.655, 5.721], [7.074, 6.911, 2.671], [10.606, 5.639, 2.74], [10.924, 5.468, 8.938], [2.155, 0.543, 0.096], [7.487, 1.237, 8.342], [4.052, 2.217, 6.574], [9.996, 9.611, 7.102]], "O": [[1.839, 1.348, 7.553], [0.428, 7.976, 8.325], [3.217, 6.514, 0.655], [1.446, 9.998, 6.381], [8.285, 8.368, 8.604], [10.506, 0.706, 3.092], [8.754, 5.803, 4.481], [8.02, 10.881, 6.736], [5.538, 7.119, 4.756], [0.887, 7.25, 1.682], [8.193, 2.239, 1.41], [9.478, 5.686, 6.986], [3.061, 6.203, 4.465], [5.661, 8.626, 7.127], [2.151, 3.317, 5.675], [3.67, 9.077, 5.083], [8.16, 0.762, 4.38], [8.177, 4.95, 1.56], [11.008, 1.822, 0.762], [5.273, 9.066, 9.726], [3.364, 10.063, 1.228], [1.183, 5.65, 10.632], [6.177, 1.253, 6.05], [5.913, 10.508, 0.559], [3.642, 3.798, 8.477], [1.529, 10.339, 9.222], [7.233, 3.524, 3.645], [1.362, 4.361, 2.355], [9.343, 1.142, 10.181], [5.243, 5.246, 2.537], [9.893, 3.756, 10.368], [10.636, 7.564, 5.425], [9.204, 6.539, 10.277], [6.454, 6.257, 8.593], [9.249, 7.62, 2.468], [6.421, 10.033, 4.804], [9.749, 3.427, 3.064], [3.445, 2.345, 10.8], [5.232, 4.215, 10.467], [8.072, 7.735, 6.152], [3.901, 10.885, 7.669], [1.318, 5.45, 7.203], [7.421, 8.334, 11.123], [7.508, 10.631, 9.932], [1.605, 8.274, 10.749], [11.234, 4.509, 5.058], [0.504, 2.027, 9.624], [10.093, 10.294, 4.894], [5.337, 1.931, 8.906], [1.502, 9.305, 3.66], [8.059, 3.401, 8.081], [5.149, 4.533, 5.35], [4.333, 2.801, 3.419], [10.543, 0.58, 7.786], [5.344, 8.697, 2.347], [2.462, 1.568, 2.049], [3.969, 6.408, 6.817], [4.996, 0.105, 2.808], [9.862, 9.238, 10.376], [2.839, 0.652, 4.643], [9.267, 10.829, 1.191], [0.024, 3.272, 7.4], [2.992, 8.33, 8.439], [10.386, 1.79, 5.365]], "Si": [[6.465, 9.604, 10.639], [4.907, 10.167, 1.774], [0.327, 1.749, 7.991], [1.656, 6.851, 0.299], [0.956, 4.172, 6.292], [1.56, 8.706, 9.213], [4.425, 3.005, 9.677], [9.272, 6.716, 5.735], [4.44, 6.002, 5.334], [8.753, 8.068, 10.13], [7.104, 0.05, 5.444], [10.455, 2.279, 10.569], [8.266, 3.539, 2.369], [9.772, 0.558, 4.557]]}}, "structure_relaxed_by_dft": {"cubic_cell_side_angstrom": 11.28, "positions_angstrom": {"Al": [[5.373, 8.811, 5.358], [9.59, 1.166, 1.683], [7.064, 7.604, 7.58], [2.156, 10.946, 7.671], [3.75, 1.177, 3.222], [4.486, 9.374, 8.208], [5.552, 3.967, 3.738], [9.106, 10.755, 10.756], [2.363, 10.263, 4.867]], "La": [[1.734, 7.504, 6.146], [7.621, 4.65, 9.976], [3.405, 4.102, 1.409], [10.61, 9.296, 2.754], [0.863, 2.548, 3.641], [3.2, 7.836, 2.749], [4.171, 6.05, 9.039], [8.922, 3.672, 5.738], [7.085, 6.879, 2.694], [10.608, 5.618, 2.709], [10.942, 5.442, 8.94], [2.161, 0.528, 0.104], [7.513, 1.223, 8.357], [4.034, 2.224, 6.583], [10.0, 9.626, 7.139]], "O": [[1.812, 1.355, 7.546], [0.418, 7.979, 8.333], [3.225, 6.519, 0.675], [1.436, 10.014, 6.383], [8.286, 8.362, 8.576], [10.508, 0.691, 3.11], [8.752, 5.805, 4.483], [8.009, 10.899, 6.743], [5.534, 7.124, 4.766], [0.881, 7.246, 1.68], [8.185, 2.189, 1.463], [9.497, 5.718, 6.988], [3.046, 6.22, 4.467], [5.667, 8.647, 7.124], [2.148, 3.317, 5.664], [3.665, 9.082, 5.096], [8.163, 0.777, 4.394], [8.168, 4.919, 1.577], [11.013, 1.812, 0.774], [5.262, 9.116, 9.733], [3.406, 10.088, 1.205], [1.214, 5.681, 10.599], [6.176, 1.285, 6.058], [5.991, 10.496, 0.589], [3.647, 3.792, 8.487], [1.504, 10.354, 9.218], [7.235, 3.52, 3.68], [1.358, 4.343, 2.329], [9.337, 1.146, 10.219], [5.248, 5.234, 2.558], [9.89, 3.762, 10.403], [10.649, 7.581, 5.39], [9.205, 6.521, 10.243], [6.451, 6.262, 8.566], [9.252, 7.599, 2.47], [6.401, 10.066, 4.808], [9.757, 3.413, 3.081], [3.454, 2.346, 10.813], [5.219, 4.251, 10.487], [8.075, 7.756, 6.121], [3.891, 10.908, 7.673], [1.325, 5.459, 7.198], [7.423, 8.31, 11.092], [7.54, 10.623, 9.929], [1.623, 8.294, 10.761], [11.246, 4.529, 5.038], [0.488, 2.049, 9.623], [10.092, 10.313, 4.934], [5.397, 1.963, 8.95], [1.517, 9.319, 3.65], [8.104, 3.391, 8.073], [5.123, 4.536, 5.36], [4.327, 2.794, 3.432], [10.509, 0.595, 7.809], [5.351, 8.702, 2.369], [2.463, 1.552, 2.06], [3.959, 6.434, 6.823], [5.013, 0.114, 2.811], [9.874, 9.228, 10.331], [2.846, 0.654, 4.656], [9.343, 10.793, 1.176], [0.013, 3.288, 7.387], [2.987, 8.348, 8.442], [10.398, 1.799, 5.389]], "Si": [[6.483, 9.606, 10.638], [4.945, 10.179, 1.779], [0.302, 1.764, 7.991], [1.668, 6.865, 0.296], [0.954, 4.184, 6.279], [1.554, 8.717, 9.219], [4.438, 3.015, 9.699], [9.285, 6.735, 5.721], [4.426, 6.013, 5.339], [8.759, 8.054, 10.099], [7.093, 0.073, 5.451], [10.459, 2.282, 10.591], [8.265, 3.51, 2.396], [9.773, 0.569, 4.579]]}}, "run_times": ["melt and quench on the learned potential PET-MAD-S 1.6 (with VASP's single points, to correct its pressure), 6 runs (99 to 102 atoms): 5,233 to 5,837 s each on 4 vCPUs (AMD EPYC).", "r²SCAN+rVV10 relaxation in VASP, 6 runs (99 to 102 atoms): 465 to 1,123 s each on 16 vCPUs (AMD EPYC).", "r²SCAN response to a field in VASP, 4 runs (99 to 102 atoms): 1,691 to 3,427 s each on 16 vCPUs (AMD EPYC).", "r²SCAN+rVV10 force constants in VASP, 4 runs (99 to 102 atoms): 797 to 1,221 s each on 16 vCPUs (AMD EPYC).", "r²SCAN+rVV10 elastic constants in VASP, 6 runs (99 to 102 atoms): 1,024 to 1,577 s each on 16 vCPUs (AMD EPYC).", "HSE06 levels in VASP, 4 runs (99 to 102 atoms): 197 to 473 s each on 16 vCPUs (AMD EPYC, Intel Xeon).", "r²SCAN optical spectrum in VASP, 4 runs (99 to 102 atoms): 640 to 1,226 s each on 16 vCPUs (AMD EPYC, Intel Xeon).", "r²SCAN response to a field in VASP (again, by damped steps, as the Born charges had missed their sum rule) (102 atoms): 1,963 s on 16 vCPUs (AMD EPYC)."]}